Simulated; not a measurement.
{"formula": "CuAg2Au", "space_group": "P4/nmm", "property": "electric field gradients and quadrupole couplings", "method": {"name": "r²SCAN", "program": "dft", "known_error": "In our tests on 74 crystals, 83 quadrupole couplings of various elements lay typically 10% from the measured ones, and within 25% four times in five, though small ones can be far off."}, "notes": ["Spin–orbit coupling is left out, which can move the gradients at and beside Au. In our tests it moved some heavy elements' by next to nothing, and Bi's in Bi₂Se₃ by over half."], "caution": "Some of these results are doubtful; see the notes after them.", "structure": {"origin_choice": 2, "cell": {"a": 4.126, "c": 7.463}, "sites": [["Cu", "2a", 0.75, 0.25, 0], ["Ag", "2b", 0.75, 0.25, 0.5], ["Ag", "2c", 0.25, 0.25, 0.2296], ["Au", "2c", 0.25, 0.25, 0.7767]], "relaxed_in": "r²SCAN", "starting_structure": "a calculated one from the Alexandria database"}, "values": {"sites": null}, "ground_state": {"method": "r²SCAN", "program": "dft", "energy_above_hull_meV_per_atom": 29, "magnetic_order": "none"}, "notes_on_the_results": {"notes": ["The gradients are for atoms at rest. Vzz is the tensor's principal value of largest size, in 10²¹ V/m², and η its asymmetry. C_Q is the size of eQVzz/h, for ¹⁹⁷Au, which has spin 3/2 and Q = +547 mb (Stone, IAEA, INDC(NDS)-0833, 2021). A site's number counts its element's sites in the structure's order. None is given as a value, since a gradient at Au didn't settle.", "The gradient at Au didn't settle, since its Vzz of about +1.11 changes by 0.51 on a coarser mesh of k-points.", "Vzz at other sites: Cu −0.32, Ag1 −1.55, Ag2 +2.32.", "At another element's site that isn't called unsure, a coarser mesh of k-points may change the gradient by up to a quarter, or by 0.04 × 10²¹ V/m² where it is small."]}, "run_times": {"this_property": ["r²SCAN single point with electric field gradients (8 atoms, 3,150 k-points, 800 eV cutoff): 35 s on 16 vCPUs (AMD EPYC).", "r²SCAN single point with electric field gradients (8 atoms, 1,440 k-points, 800 eV cutoff): 44 s on 4 vCPUs (AMD EPYC).", "Together these used 12 vCPU-minutes."]}}